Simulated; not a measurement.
{"formula": "Rb2NaMgBr5", "space_group": "Cmc2_1", "property": "Bader charges", "method": {"name": "r²SCAN+rVV10, with Bader's analysis of the density", "program": "our DFT code", "known_error": "In our tests on over 100 crystals, our DFT code's and VASP's mean charges of an element differed by 0.01 e in the median, and by about 0.3 e at most, in perchlorates, where our DFT code's match a calculation with all the electrons."}, "notes": ["A Bader charge is not an oxidation state: in a salt it's usually smaller, and in an alloy it also counts how the atoms share the space.", "Our own script averages the atoms' charges, and gives any maximum of the density on a bond between two like atoms of a non-metal or metalloid to those atoms.", "The remaining notes are on the crystal's structure and ground state.", "The gap of a halide in r²SCAN+rVV10 is typically 25 to 35% too narrow, by our tests."], "caution": "The crystal's structure or ground state is in some doubt; see the notes after the results.", "values": {"mean_charges_e": {"Rb": 0.84, "Na": 0.86, "Mg": 1.72, "Br": -0.85}, "mean_basin_volumes_Å3": {"Rb": 28.2, "Na": 10.2, "Mg": 6.3, "Br": 42.6}}, "structure": {"cell": {"a": 4.212, "b": 18.549, "c": 14.791}, "sites": [["Rb", "4a", 0, 0.0952, 0], ["Rb", "4a", 0, 0.1444, 0.3702], ["Na", "4a", 0, 0.4649, 0.2151], ["Mg", "4a", 0, 0.2138, 0.6477], ["Br", "4a", 0, 0.0745, 0.6047], ["Br", "4a", 0, 0.2719, 0.0245], ["Br", "4a", 0, 0.3086, 0.267], ["Br", "4a", 0, 0.3549, 0.6767], ["Br", "4a", 0, 0.4925, 0.8896]], "relaxed_in": "r²SCAN+rVV10", "starting_structure": "a calculated one from the Alexandria database"}, "ground_state": {"method": "r²SCAN+rVV10", "program": "our DFT code", "energy_above_hull_meV_per_atom": 58, "magnetic_order": "none"}, "notes_on_the_results": {"notes": ["The remaining notes are on the crystal's structure and ground state.", "The crystal's relaxation moved far from the starting structure."]}, "run_times": {"this_property": ["Our DFT code, r²SCAN+rVV10 single point with Bader charges (18 atoms, 80 k-points): 31 s on 16 vCPUs (Intel Xeon)."]}}